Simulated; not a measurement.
{"formula": "Ti8GaC4", "space_group": "I4/m", "property": "surface energy and work function", "of": {"face": "(1 1 0)", "termination": "half a plane of Ga, with Ti at 0.30 Å beneath it as cut"}, "method": {"name": "r²SCAN on a slab", "program": "dft", "known_error": "In our r²SCAN tests, work functions were 0.2 eV too low on average and up to 0.7 (37 faces of 16 crystals), and five elements' mean surface energies within 21% of measurement; compounds' are untested."}, "notes": ["The surface stress is rough: in our test on one face of a metal, it went from 0.8 to 1.9 N/m with the mesh and the thickness.", "The cut leaves half of one plane on each side, and a face that ends in a whole plane can have very different values.", "The cut breaks 25.8 Ti–Ti (2.98 to 3.00 Å), 17.2 Ti–Ga (2.95 Å) and 8.6 Ti–C (2.09 Å) bonds per nm², for the two new faces together.", "The slab is bare and stoichiometric. A learned potential (PET-OMat) chose its cut and starting positions, from which r²SCAN relaxed it. A reconstruction may have been missed, and no other thickness was tried."], "values": {"surface_energy_J_per_m2": 2.22, "work_function_eV": 3.44, "tensile_surface_stress_averaged_over_directions_N_per_m": 2.1, "outer_atoms_move_out_from_slab_middle_A": {"Ga": -0.46}}, "structure": {"cell": {"a": 10.552, "c": 3.111}, "sites": [["Ti", "8h", 0.0422, 0.3426, 0], ["Ti", "8h", 0.3128, 0.3529, 0], ["Ga", "2a", 0, 0, 0], ["C", "8h", 0.1547, 0.6774, 0]], "relaxed_in": "r²SCAN", "starting_structure": "a calculated one from the Alexandria database", "slab": {"atoms": 52, "thickness_A": 14.9, "surface_cell": {"a": 3.11, "b": 14.92, "gamma": 90.0}}}, "ground_state": {"method": "r²SCAN", "program": "dft", "energy_above_hull_meV_per_atom": 54, "magnetic_order": "none"}, "notes_on_the_results": {"notes": ["Another cut of this face gives 2.29 J/m², as the mean of its two sides."]}, "run_times": {"this_property": ["The learned potential PET-OMat, first guess at the structure, which DFT may not use (13 atoms): 8 s on 4 vCPUs (Intel Xeon).", "The learned potential PET-OMat, screening and relaxations of candidate slabs, 3 runs (at most 112 atoms): from 45 s (1 face) to 7.0 min (14 faces) on 16 vCPUs, summing to 8.7 min.", "r²SCAN relaxation in a fixed cell (52 atoms, 36 k-points, cell with vacuum, 8 steps): 7 s on one H100 GPU.", "r²SCAN single point, 2 runs: 5 s (26 atoms, 648 k-points) and 6 s (52 atoms, 72 k-points, cell with vacuum) on one H100 GPU.", "r²SCAN single point (13 atoms, 1,440 k-points): 2.2 min on 4 vCPUs (Intel Xeon 6975P-C).", "r²SCAN relaxation in a fixed cell, 3 runs (cell with vacuum): from 66 s (26 atoms, 60 k-points, 6 steps) to 82 s (91 atoms, 16 k-points, 7 steps) on 16 vCPUs (AMD EPYC), summing to 3.8 min.", "r²SCAN single point, 5 runs: from 41 s (13 atoms, 1,296 k-points) to 91 s (52 atoms, 72 k-points, cell with vacuum) on 16 vCPUs (AMD EPYC), summing to 6.0 min.", "Together these used 5.1 vCPU-hours and 18 s of an H100.", "These runs were for 4 cuts of its faces together."]}}